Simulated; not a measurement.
{"formula": "Ta4NiSi", "space_group": "I422", "property": "plasma frequency and Fermi velocity", "method": {"name": "r²SCAN", "program": "The DFT code and BoltzTraP2 26.3.1", "known_error": "In our tests on 28 metals, its plasma frequencies missed the measured ones by 13% in the median and were mostly too high, most of all in the magnets Fe and FeSn, at 1.7 and 2.6 times the measured."}, "notes": ["BoltzTraP2 interpolated the bands from 1330 irreducible k-points. The sums over the Fermi surface are at 300 K, without spin–orbit coupling. The plasma frequency is Drude's, unscreened. All electrons are taken to have one mean free path λ, which isn't calculated. Correlations that make electrons heavier are left out."], "structure": {"cell": {"a": 6.185, "c": 4.947}, "sites": [["Ta", "8j", 0.1589, 0.6589, 0.25], ["Ni", "2a", 0, 0, 0], ["Si", "2b", 0, 0, 0.5]], "relaxed_in": "r²SCAN", "starting_structure": "a calculated one from the Open Quantum Materials Database"}, "values": {"plasma_frequency_eV": 1.95, "rms_fermi_velocity_1e5_m_per_s": 2.28, "resistivity_times_mean_free_path_1e-16_ohm_m2": 33.1, "lowest_plasma_frequency_eV": 1.78, "highest_plasma_frequency_eV": 2.24, "resistivity_times_mean_free_path_along_best_axis_1e-16_ohm_m2": 24.9, "resistivity_times_mean_free_path_along_worst_axis_1e-16_ohm_m2": 39.5}, "ground_state": {"method": "r²SCAN", "program": "dft", "energy_above_hull_meV_per_atom": 0, "magnetic_order": "none"}, "notes_on_the_results": {"notes": ["The plasma frequency is 1.78 eV in the ab plane and 2.24 along c, with a root mean square of 1.95. On their own k-mesh, these sums have 0.44 states per eV and atom at the Fermi level.", "The resistivity times λ is 39.5 × 10⁻¹⁶ Ω m² in the ab plane and 24.9 along c, with a harmonic mean of 33.1."]}, "run_times": {"this_property": ["r²SCAN single point with band energies, 5 runs (6 atoms, 8×8×8 k-mesh): from 14 s (bands at 84 k-points) to 30 s (bands at 320 k-points) on 4 vCPUs (AMD EPYC), summing to 1.9 min.", "r²SCAN single point with band energies, 2 runs (6 atoms, 8×8×8 k-mesh): 11 s (bands at 468 k-points) and 20 s (bands at 1,330 k-points) on 16 vCPUs (AMD EPYC).", "BoltzTraP2, band interpolation and Boltzmann transport, 4 runs (6 atoms, 5 bands): from 3 s (84 irreducible k-points) to 12 s (1,330 irreducible k-points) on 4 vCPUs (Intel Xeon), summing to 22 s.", "Together these used 18 vCPU-minutes."]}}